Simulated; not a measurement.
{"formula": "RbSc5Se8", "space_group": "C2/m", "property": "relaxed structure and formation energy", "method": {"name": "r²SCAN+rVV10", "program": "dft"}, "notes": ["A learned potential took the relaxation's first steps, and DFT finished it. No distortion of lower symmetry was looked for, except any that an order of spins or orbitals brings, so the crystal may be unstable against one.", "The hull is built from a list of measured and predicted phases of these elements, in the same method. Most of those were relaxed by a learned potential and then loosely by DFT, which in a few left the potential's cell as it was.", "In our tests the cohesive energies of 22 transition metals missed by 0.4 eV per atom on average, and a compound carries its elements' errors in proportion.", "A label such as Sc1 counts that element's sites, in the structure's order.", "The formation energy is relative to bcc Rb, hcp Sc (ferromagnetic in r²SCAN+rVV10, unlike the real metal; the moments lower that metal by about 40 meV per Sc atom) and trigonal Se.", "Our list of phases has no other structure of this formula, so none was compared.", "The gap in r²SCAN+rVV10 is typically 20 to 30% too narrow, by our tests."], "structure": {"cell": {"a": 19.843, "b": 3.873, "c": 9.534, "beta": 104.23}, "sites": [["Rb", "2a", 0, 0, 0], ["Sc", "2d", 0, 0.5, 0.5], ["Sc", "4i", 0.156, 0, 0.4663], ["Sc", "4i", 0.2042, 0, 0.8441], ["Se", "4i", 0.0763, 0, 0.6577], ["Se", "4i", 0.2653, 0, 0.3452], ["Se", "4i", 0.3335, 0, 0.0037], ["Se", "4i", 0.4162, 0, 0.6858]], "relaxed_in": "r²SCAN+rVV10", "before_relaxation": {"source": "a calculated one from the Alexandria database", "space_group": "C2/m", "cell": {"a": 20.037, "b": 3.902, "c": 9.683, "beta": 104.57}, "sites": [["Rb", "2a", 0, 0, 0], ["Sc", "2d", 0, 0.5, 0.5], ["Sc", "4i", 0.1561, 0, 0.4686], ["Sc", "4i", 0.2052, 0, 0.8433], ["Se", "4i", 0.0767, 0, 0.6568], ["Se", "4i", 0.2645, 0, 0.345], ["Se", "4i", 0.3331, 0, 0.0074], ["Se", "4i", 0.4162, 0, 0.6829]]}}, "values": {"formation_energy_eV_per_atom": -1.962, "energy_above_hull_meV_per_atom": 0, "cohesive_energy_eV_per_atom": 5.07, "band_gap_eV": 1.35, "gap_is_direct": false, "least_direct_gap_eV": 1.52, "density_g_per_cm3": 4.41, "volume_Å3_per_atom": 25.36, "magnetic_order": "none", "dimensions_of_bonding": 3, "is_polar": false, "nearest_neighbours_Å": {"Sc–Se": 2.62, "Rb–Se": 3.61}, "neighbours": {"Rb": "10 Se (4 at 3.61, 4 at 3.84 and 2 at 3.92 Å) and 2 Rb at 3.87 Å", "Sc1": "6 Se (4 at 2.68 and 2 at 2.71 Å) [ScSe₆ octahedron]", "Sc2 and Sc3": "6 Se at 2.62 to 2.83 Å and 1 Sc at 3.49 Å [ScSe₆ octahedron, angles 84 to 99°]", "Se1": "4 Sc (2 at 2.68, 1 at 2.69 and 1 at 2.72 Å) and 1 Rb at 3.92 Å", "Se2": "5 Sc (1 at 2.70, 2 at 2.81 and 2 at 2.83 Å)", "Se3 and Se4": "3 Sc at 2.62 to 2.71 Å and 2 Rb at 3.61 to 3.84 Å"}, "lowest_mixture_of_other_formulas": [{"formula": "RbSc3Se5", "space_group": "C2/m", "share_of_atoms": 0.643, "formation_energy_eV_per_atom": -1.951, "structure_is_by_analogy": true}, {"formula": "Sc2Se3", "space_group": "Fddd", "share_of_atoms": 0.357, "formation_energy_eV_per_atom": -1.976, "structure_is_from": "the Materials Project"}], "energy_above_that_mixture_meV_per_atom": -2}, "notes_on_the_results": {"notes": ["Through its 6 Se, Sc1 shares edges with 6 Sc, and corners with 4 Sc (Sc–Se–Sc 132°). Through its 6 Se, Sc2 shares a face with 1 Sc, edges with 6 Sc, and corners with 4 Sc (Sc–Se–Sc 127 to 135°). Through its 6 Se, Sc3 shares a face with 1 Sc, edges with 4 Sc, and corners with 6 Sc (Sc–Se–Sc 127 to 135°). That count leaves out Rb.", "The relaxed crystal is itself among the listed phases, one built by analogy with a form of RbSc₅Te₈.", "No moments survive from a start with parallel spins.", "The band gap is indirect, from Γ to the zone-boundary point k = (0.5, 0.5, −0.5). The least direct gap lies at a point near k = (0.17, 0, 0). Here k is in the reciprocal axes of the conventional cell."], "on_the_method": {"known_error": "On compounds with a large volume per atom in our tests, it missed measured formation enthalpies by 0.06 eV per atom and volumes by 1.7% on average. Its competing phases and elements may have used any of our builds. Put on one zero, their energies agreed within 0.13 meV per atom in nine of ten, but about one magnetic run in fifty ended in another state."}}, "run_times": {"relaxation_and_ground_state": ["The learned potential PET-MAD, first guess at the structure, which DFT may not use (14 atoms): 11 s on 4 vCPUs (Intel Xeon).", "r²SCAN+rVV10 single point (14 atoms, 24 k-points, spin-polarised): 34 s on 4 vCPUs (Intel Xeon).", "r²SCAN+rVV10 single point (14 atoms, 120 k-points): 9 s on 16 vCPUs (Intel Xeon).", "r²SCAN+rVV10 relaxation (14 atoms, 24 k-points, 6 steps): 16 s on 16 vCPUs (Intel Xeon).", "r²SCAN+rVV10 single point with band energies (14 atoms, 24 k-points, bands at 60 k-points): 13 s on 16 vCPUs (Intel Xeon).", "r²SCAN+rVV10 single point with band energies, 2 runs (14 atoms, 24 k-points): 28 s (bands at 11 k-points) and 31 s (bands at 18 k-points) on 4 vCPUs (Intel Xeon).", "Together these used 17 vCPU-minutes."]}}